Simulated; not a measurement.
{"series": "Al(Me-amd)I* → AlI* + Me-amd* (Me-amd is N,N'-dimethylacetamidinate, C4H9N2), on the clean faces of conductors", "what_changes": "the face", "about": "These values are gathered from the members' own records, and the series may have further members that aren't given here. A pair of members is compared in the methods that have both. The methods disagree on it if two put it in opposite orders, each by more than any stated margin, and it's otherwise too close to tell if one is within that margin. Signs are counted likewise. A percentage is null where the mean size is within the margin. Agreement between methods doesn't show that they're right.", "quantities": [{"quantity": "the reaction's energy, in eV", "methods_and_checks": ["Plane-wave PAW DFT. rev-vdW-DF2 made the structures and vibrations, from starts that learned potentials proposed, and r²SCAN+rVV10, optB88-vdW and RPBE are single points on those structures. optB88-vdW is close kin to rev-vdW-DF2, so their agreement shows little, and RPBE has no dispersion, so it binds large fragments too weakly. A star marks what is adsorbed. Each fragment is alone in its cell on a clean face, where a film that grows is crowded and rough. Energies are electronic, with no zero-point energy unless they say so. Against 9 binding energies of H, O and small molecules on Ru, Rh and Ir, derived from measurements, the mean absolute error was 0.33 eV (29% of the mean size) in rev-vdW-DF2, 0.49 (43%) in r²SCAN+rVV10, 0.33 (29%) in optB88-vdW and 0.29 (25%) in RPBE. In rev-vdW-DF2, all of them were too strong. RPBE's error is mostly that of NH₃ and two alkanes, which it binds too weakly or not at all. In rev-vdW-DF2, 7 differences between them of over 0.2 eV (0.61 on average) were 25% off, and 100% had the right sign. So rev-vdW-DF2 missed our pass mark (0.2 eV and 25%, with differences under 50% off and 85% right in sign). Trends between faces are barely tested. No measured case had a halogen, a precursor or a large ligand, or was on Mo or a compound. In all 26 whole reactions that were checked against tabulated enthalpies (of metal halides, carbonyls and RuO₄), all four methods put the way from the gaseous precursor to the film too far uphill, by a mean 1.6 to 1.9 eV a molecule (47% to 57% of the mean size). Their spread doesn't show this error, and how it's shared among the steps is unknown."], "members": [{"member": "Al₃Sc(111)", "rev-vdW-DF2": 0.2, "r²SCAN+rVV10": 0.11, "optB88-vdW": 0.2, "RPBE": 0.64}, {"member": "CoAl(110)", "note": "Al(Me-amd)I* is 0.37 eV higher in rev-vdW-DF2 in the lowest pose found with no bond past the usual limit.", "rev-vdW-DF2": 0.69, "r²SCAN+rVV10": 0.69, "optB88-vdW": 0.71, "RPBE": 0.95}, {"member": "IrAl(110)", "rev-vdW-DF2": 0.36, "r²SCAN+rVV10": 0.31, "optB88-vdW": 0.48, "RPBE": 0.64}, {"member": "NiAl(100)", "rev-vdW-DF2": -0.11, "r²SCAN+rVV10": -0.04, "optB88-vdW": -0.12, "RPBE": -0.39}, {"member": "NiAl(110)", "rev-vdW-DF2": 0.57, "r²SCAN+rVV10": 0.57, "optB88-vdW": 0.57, "RPBE": 0.43}, {"member": "Ni₂Al₃(10-11)", "rev-vdW-DF2": 0.05, "r²SCAN+rVV10": 0.05, "optB88-vdW": 0.11, "RPBE": -0.58}, {"member": "RhAl(110)", "note": "Al(Me-amd)I* has a pose 0.26 eV lower in rev-vdW-DF2 that counts as broken, though its Al–I distance is only 3.49 Å, so its energy depends on where a bond is taken to end.", "rev-vdW-DF2": 0.56, "r²SCAN+rVV10": 0.57, "optB88-vdW": 0.58, "RPBE": 0.82}, {"member": "η₂-CuAl(001)", "rev-vdW-DF2": 0.36, "r²SCAN+rVV10": 0.5, "optB88-vdW": 0.39, "RPBE": 0.07}, {"member": "θ-CuAl₂(001)", "rev-vdW-DF2": 0.25, "r²SCAN+rVV10": 0.34, "optB88-vdW": 0.35, "RPBE": -0.12}, {"member": "θ-CuAl₂(101)", "rev-vdW-DF2": 0.27, "r²SCAN+rVV10": 0.42, "optB88-vdW": 0.34, "RPBE": 0.09}]}, {"quantity": "the barrier, as the rise from the reactants to the highest of them, the top and the products, in eV"}]}